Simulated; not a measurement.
{"formula": "Rh(NH3)3Cl3", "space_group": "P2_1/m", "property": "effective masses", "method": {"name": "r²SCAN+rVV10 without spin–orbit coupling or phonons, as the bare bands' conductivity masses, averaged over each edge's carriers at 300 K", "program": "The DFT code and BoltzTraP2 26.3.1"}, "notes": ["A carrier's mass is the harmonic mean over directions.", "The distance to the next band is the least at one k-point, among the states within 0.1 eV of the edge.", "Coordinates of k are in the reciprocal axes of the conventional cell.", "The remaining notes are on the crystal's structure and ground state.", "In a crystal of molecules, the gap in r²SCAN+rVV10 was typically 35 to 45% narrower than by G₀W₀ in our tests."], "caution": "Some of these results are doubtful; see the notes after them.", "structure": {"cell": {"a": 5.397, "b": 9.775, "c": 6.46, "beta": 94.13}, "sites": [["Rh", "2e", 0.0099, 0.25, 0.2855], ["N", "2e", 0.1949, 0.25, 0.0195], ["N", "4f", 0.245, 0.0995, 0.4043], ["H", "2e", 0.066, 0.25, 0.8953], ["H", "4f", 0.2155, 0.0111, 0.3217], ["H", "4f", 0.2188, 0.0765, 0.5557], ["H", "4f", 0.305, 0.1658, 0.009], ["H", "4f", 0.4279, 0.1245, 0.396], ["Cl", "2e", 0.7979, 0.25, 0.5971], ["Cl", "4f", 0.2549, 0.5764, 0.8596]], "relaxed_in": "r²SCAN+rVV10", "starting_structure": "a measured one from the Crystallography Open Database"}, "values": {"electron_mass_mₑ": 2.7, "electron_masses_by_direction_mₑ": {"at 10° from the normal to the bc plane": 1.8, "along b": 3.0, "at 10° from c": 5.0}, "electron_density_of_states_mass_mₑ": 7.9, "effective_density_of_conduction_states_at_300_K_per_cm3": 5.6e+20, "conduction_bottom_at": "near k = (0.5, 0.44, −0.5)", "distance_to_the_next_conduction_band_eV": 0.0, "hole_mass_mₑ": 5.0, "hole_masses_by_direction_mₑ": {"at 23° from [101]": 3.6, "at 13° from [10−1]": 5.0, "along b": 7.7}, "hole_density_of_states_mass_mₑ": 6.8, "effective_density_of_valence_states_at_300_K_per_cm3": 4.5e+20, "valence_top_at": "zone-boundary point k = (0.5, 0, −0.5)", "distance_to_the_next_valence_band_eV": 0.0}, "ground_state": {"method": "r²SCAN+rVV10", "program": "dft", "energy_above_hull_meV_per_atom": 0, "magnetic_order": "none"}, "notes_on_the_results": {"notes": ["HSE06 puts the conduction bottom at zone-boundary point k = (0.5, 0, 0), so the electrons' masses may differ from these.", "The remaining notes are on the crystal's structure and ground state.", "Its volume ends 5% smaller than in the measured structure from which it began. The calculation leaves out thermal and zero-point expansion."], "on_the_method": {"known_error": "We have no test on crystals of molecules or on bands as narrow as its holes', whose masses depend strongly on the functional, and whose real carriers often hop as small polarons."}}, "run_times": {"this_property": ["r²SCAN+rVV10 single point with band energies, 7 runs (32 atoms, 36 k-points): from 6 s (bands at 1 k-point) to 56 s (bands at 320 k-points) on 16 vCPUs, summing to 2.5 min.", "BoltzTraP2, band interpolation and Boltzmann transport (32 atoms, 10 bands, 598 irreducible k-points): 23 s on 4 vCPUs (Intel Xeon).", "Together these used 42 vCPU-minutes."]}}